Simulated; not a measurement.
{"formula": "K2Zr(BO3)2", "space_group": "R-3m", "property": "effective masses", "method": {"name": "r²SCAN without spin–orbit coupling or phonons, as the bare bands' conductivity masses, averaged over each edge's carriers at 300 K", "program": "The DFT code and BoltzTraP2 26.3.1", "known_error": "In our tests against HSE06 with spin–orbit coupling, r²SCAN's mean masses were 8% off for the electrons of 12 semiconductors and 13% off for the holes of nine, which were mostly too light."}, "notes": ["A carrier's mass is the harmonic mean over directions.", "The distance to the next band is the least at one k-point, among the states within 0.1 eV of the edge.", "The remaining notes are on the crystal's structure and ground state.", "The gap in r²SCAN is typically 20 to 30% too narrow, by our tests."], "values": {"electron_mass_mₑ": 1.2, "electron_masses_by_direction_mₑ": {"in the ab plane": 0.99, "along c": 1.9}, "electron_density_of_states_mass_mₑ": 1.2, "effective_density_of_conduction_states_at_300_K_per_cm3": 3.2e+19, "conduction_bottom_at": "Γ", "distance_to_the_next_conduction_band_eV": 0.7, "hole_mass_mₑ": 1.8, "hole_masses_by_direction_mₑ": {"in the ab plane": 1.2, "along c": 30}, "hole_density_of_states_mass_mₑ": 2.8, "effective_density_of_valence_states_at_300_K_per_cm3": 1.2e+20, "valence_top_at": "Γ", "distance_to_the_next_valence_band_eV": 0.3}, "structure": {"cell": {"a": 5.297, "c": 17.456}, "sites": [["K", "6c", 0, 0, 0.21], ["Zr", "3a", 0, 0, 0], ["B", "6c", 0, 0, 0.404], ["O", "18h", 0.15, 0.85, 0.5955]], "relaxed_in": "r²SCAN", "starting_structure": "a measured one from the Crystallography Open Database"}, "ground_state": {"method": "r²SCAN", "program": "dft", "energy_above_hull_meV_per_atom": 0, "magnetic_order": "none"}, "run_times": {"this_property": ["r²SCAN single point with band energies, 3 runs (11 atoms, 108 k-points): from 9 s (bands at 49 k-points) to 12 s (bands at 111 k-points) on 4 vCPUs (AMD EPYC), summing to 31 s.", "r²SCAN single point with band energies, 2 runs (11 atoms, 108 k-points, bands at 320 k-points): 7 to 8 s each on 16 vCPUs (AMD EPYC).", "BoltzTraP2, band interpolation and Boltzmann transport (11 atoms, 3 bands, 229 irreducible k-points): 4 s on 4 vCPUs (Intel Xeon).", "Together these used 6.3 vCPU-minutes."]}}